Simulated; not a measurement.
{"formula": "V2Ni9Zn", "space_group": "P4/mmm", "property": "electric field gradients and quadrupole couplings", "method": {"name": "r²SCAN", "program": "our DFT code", "known_error": "In our tests on 74 crystals, 83 quadrupole couplings of various elements lay typically 10% from the measured ones, and within 25% four times in five, though small ones can be far off."}, "notes": ["The gradients are for atoms at rest. Vzz is the tensor's principal value of largest size. A coupling is the size of eQVzz/h, for the isotope's tabulated quadrupole moment Q (Stone, IAEA, INDC(NDS)-0833, 2021). A site's number counts its element's sites in the structure's order.", "The gradient at Ni1, Ni2, Ni3 and Ni4 is less sure than the known error says. In our repeats of gradients over 0.3 × 10²¹ V/m² that passed our other checks, our DFT code's and VASP's sizes differed by over a quarter at 17 of 48 sites of Ni and 12 of 44 of Ir, against 4% of all others."], "caution": "Some of these results are doubtful; see the notes after them.", "structure": {"cell": {"a": 3.521, "c": 10.528}, "sites": [["V", "2g", 0, 0, 0.3278], ["Ni", "1c", 0.5, 0.5, 0], ["Ni", "2e", 0, 0.5, 0.5], ["Ni", "2h", 0.5, 0.5, 0.3362], ["Ni", "4i", 0, 0.5, 0.1719], ["Zn", "1a", 0, 0, 0]], "relaxed_in": "r²SCAN", "starting_structure": "a calculated one from the Alexandria database"}, "values": {"sites": {"V": {"Vzz_1e21_V_per_m2": 0.69, "asymmetry": 0.0, "Vzz_axis": "along c", "isotope": "51V", "quadrupole_coupling_size_MHz": 0.873, "highest_NQR_line_MHz": 0.187}, "Ni1": {"Vzz_1e21_V_per_m2": -1.55, "asymmetry": 0.0, "isotope": "61Ni", "quadrupole_coupling_size_MHz": 6.06, "highest_NQR_line_MHz": 3.03}, "Ni2": {"Vzz_1e21_V_per_m2": -3.03, "asymmetry": 0.05, "isotope": "61Ni", "quadrupole_coupling_size_MHz": 11.9, "highest_NQR_line_MHz": 5.93}, "Ni3": {"Vzz_1e21_V_per_m2": -3.6, "asymmetry": 0.0, "isotope": "61Ni", "quadrupole_coupling_size_MHz": 14.1, "highest_NQR_line_MHz": 7.05}, "Ni4": {"Vzz_1e21_V_per_m2": -3.45, "asymmetry": 0.45, "isotope": "61Ni", "quadrupole_coupling_size_MHz": 13.5, "highest_NQR_line_MHz": 6.97}, "Zn": {"Vzz_1e21_V_per_m2": 0.64, "asymmetry": 0.0, "isotope": "67Zn", "quadrupole_coupling_size_MHz": 1.88, "highest_NQR_line_MHz": 0.565}}}, "ground_state": {"method": "r²SCAN", "program": "our DFT code", "energy_above_hull_meV_per_atom": 4, "magnetic_order": "none"}, "notes_on_the_results": {"notes": ["By Löwdin's projections, V's d orbitals hold 3.97 electrons, and dxy + dx²−y² − (dxz + dyz)/2 − dz² is +0.04, with z along the axis of Vzz. These counts move charge from anions to cations, so they compare only between sites with like neighbours, and to about 0.03 electron. A positive imbalance makes Vzz more positive, but uneven p orbitals, which aren't counted, often outweigh it.", "At Ni1, Ni2, Ni3, Ni4 and Zn, a coarser mesh of k-points may change the gradient by up to a quarter, or by 0.04 × 10²¹ V/m² where it is small."]}, "run_times": {"this_property": ["Our DFT code, r²SCAN single point with electric field gradients (12 atoms, 1,352 k-points): 20 s on 16 vCPUs (AMD EPYC).", "Our DFT code, r²SCAN single point with electric field gradients (12 atoms, 726 k-points): 37 s on 4 vCPUs (AMD EPYC).", "Our DFT code, r²SCAN single point (12 atoms, 726 k-points): 52 s on 4 vCPUs (AMD EPYC).", "Together these used 11 vCPU-minutes."]}}